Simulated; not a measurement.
{"formula": "K2TlTe2", "space_group": "Ibam", "property": "relaxed structure and formation energy", "method": {"name": "r²SCAN+rVV10", "program": "dft"}, "notes": ["A learned potential took the relaxation's first steps, and DFT finished it. No distortion of lower symmetry was looked for, except any that an order of spins or orbitals brings, so the crystal may be unstable against one.", "The values with spin–orbit coupling rest on a further run, with no atom moved. All the others leave it out.", "The hull is built from a list of measured and predicted phases of these elements, in the same method. Most of those were relaxed by a learned potential and then loosely by DFT, which in a few left the potential's cell as it was.", "Without spin–orbit coupling, which lowers free atoms of Tl, Pb, Bi and Po, the cohesive energy is too high.", "The states at the Fermi level are averaged over about 0.1 eV.", "The formation energy is relative to bcc K, hcp Tl and trigonal Te.", "Our list of phases has no other structure of this formula, so none was compared."], "values": {"formation_energy_eV_per_atom": -0.816, "energy_above_hull_meV_per_atom": 65, "cohesive_energy_eV_per_atom": 2.66, "band_gap_eV": 0.0, "states_at_fermi_level_per_eV_per_atom": 0.36, "unenhanced_sommerfeld_coefficient_mJ_per_K2_per_mol_of_atoms": 0.84, "density_g_per_cm3": 4.48, "volume_Å3_per_atom": 39.87, "magnetic_order": "none", "formation_energy_with_spin_orbit_eV_per_atom": -0.81, "band_gap_with_spin_orbit_eV": 0.0, "states_at_fermi_level_with_spin_orbit_per_eV_per_atom": 0.35, "dimensions_of_bonding": 3, "is_polar": false, "nearest_neighbours_Å": {"Tl–Te": 3.05, "K–Te": 3.48}, "neighbours": {"K": "6 Te at 3.48 to 4.19 Å and 2 Tl at 3.62 Å [KTe₆ octahedron, uneven bonds, angles 76 to 101°]", "Tl": "4 Te at 3.05 Å, 4 K at 3.62 Å and 2 Tl at 3.63 Å [TlTe₄ tetrahedron]", "Te": "2 Tl at 3.05 Å (73° apart) and 6 K at 3.48 to 4.19 Å"}, "lowest_mixture_of_other_formulas": [{"formula": "K8TlTe6", "space_group": "I-42m", "share_of_atoms": 0.6, "formation_energy_eV_per_atom": -1.06, "structure_is_by_analogy": true}, {"formula": "Tl2Te", "space_group": "C2/c", "share_of_atoms": 0.24, "formation_energy_eV_per_atom": -0.342, "structure_is_from": "the Materials Project"}, {"formula": "K2Te2", "space_group": "Pbam", "share_of_atoms": 0.16, "formation_energy_eV_per_atom": -1.014, "structure_is_by_analogy": true}], "energy_above_that_mixture_meV_per_atom": 65}, "structure": {"cell": {"a": 7.683, "b": 14.293, "c": 7.262}, "sites": [["K", "8j", 0.1818, 0.3632, 0], ["Tl", "4a", 0, 0, 0.25], ["Te", "8j", 0.2268, 0.1212, 0]], "relaxed_in": "r²SCAN+rVV10", "before_relaxation": {"source": "a calculated one from the Alexandria database", "space_group": "Ibam", "cell": {"a": 8.176, "b": 14.149, "c": 7.341}, "sites": [["K", "8j", 0.1651, 0.3639, 0], ["Tl", "4a", 0, 0, 0.25], ["Te", "8j", 0.2294, 0.1181, 0]]}}, "notes_on_the_results": {"notes": ["Through its 4 Te, Tl shares edges with 2 Tl. That count leaves out K.", "No lower state came from starting with parallel or opposed spins."], "on_the_method": {"known_error": "On compounds with a large volume per atom in our tests, it missed measured formation enthalpies by 0.06 eV per atom and volumes by 1.7% on average. Its competing phases and elements may have used any of our builds. Put on one zero, their energies agreed within 0.13 meV per atom in nine of ten, but about one magnetic run in fifty ended in another state."}}, "run_times": {"relaxation_and_ground_state": ["The learned potential PET-MAD, first guess at the structure, which DFT may not use (10 atoms): 12 s on 4 vCPUs (AMD EPYC).", "r²SCAN+rVV10 single point, 7 runs (10 atoms): from 15 s (96 k-points, light settings) to 54 s (75 k-points, spin-polarised, light settings) on 4 vCPUs (Intel Xeon), summing to 3.0 min.", "r²SCAN+rVV10 single point, 4 runs (20 atoms, spin-polarised, light settings): from 12 s to 28 s (both of those: 48 k-points) on 16 vCPUs (Intel Xeon), summing to 84 s.", "r²SCAN+rVV10 relaxation, 2 runs (10 atoms): 11 s (5×5×5 k-mesh, 7 steps) and 13 s (245 k-points, 2 steps) on 16 vCPUs (Intel Xeon).", "r²SCAN+rVV10 single point with band energies (10 atoms, 135 k-points, bands at 115 k-points): 17 s on 16 vCPUs (Intel Xeon).", "r²SCAN+rVV10 single point with density of states (10 atoms, 48 k-points, 384-point k-mesh for the density of states): 12 s on 16 vCPUs (Intel Xeon).", "r²SCAN+rVV10+SOC single point with density of states (10 atoms, 48 k-points, 384-point k-mesh for the density of states): 40 s on 16 vCPUs (Intel Xeon).", "Together these used 60 vCPU-minutes."]}}